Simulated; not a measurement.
{"property": "how strain changes a hop's barrier", "host": "diamond", "formula": "C", "defect": "Te on a site of C paired with a vacancy of C", "symbol": "Te_C–v_C", "method": "Plane-wave PAW DFT, in a supercell of 256 sites with one k-point away from Γ, Gaussian smearing of 0.01 eV and no symmetry, at 0 K and without vibrations, dispersion or spin–orbit coupling. The starts are the lowest form and the highest saddle of the lowest path for long-range travel that a search with elastic bands had found in r²SCAN, without strain and with an older build. That path keeps the vacancy within 3.0 Å of the guest. r²SCAN relaxed the atoms to 0.005 eV/Å without strain, and to 0.01 at each strain of the series. The saddle, to twice those forces, came from a minimum-mode search that tested its curvature and order once but not its ends, and was mostly followed by relaxations across that mode and our own Newton steps along it. HSE06 and PBEsol each moved the atoms again, without strain. Each method has its own lattice and elastic constants, and its cutoff's middle is 450 eV in r²SCAN, 390 eV in HSE06 and 390 eV in PBEsol. Each relaxed cell was searched for lower electronic states. A strained one starts from the unstrained structure and magnetic order, so another form may come lower under strain. Dipoles come from the stress less the perfect supercell's, averaged over the defect's own symmetry.", "known_error": "This kind missed its check against measurements. The main methods missed five measured migration volumes, all small, by 93% of their mean size on average. Only one was in a host with a gap, germanium, where r²SCAN has the right sign but over twice the size. No saddle's anisotropy was checked. A migration volume can depend on the supercell's size, mostly in oxides and Ge. In r²SCAN a larger supercell changed 13 of 77 migration volumes by over 10% and 0.5 Å³, with a median of 19% among those. Ten of them were among the 32 in oxides, and two among the five in Ge.", "definitions": "Strain and stress are positive in tension. The conventional cell's a lies along x and its b in the plane of x and y, and tensors are listed as xx, yy, zz, yz, xz and xy. The elastic dipole is minus the formation energy's slope in the strain, with the atoms' chemical potentials fixed. The relaxation volume is that energy's slope in the pressure, where 1 Å³ is 6.24 meV/GPa. It's the crystal's change of volume at a fixed number of sites. An atom's listed neighbours are only its nearest, and may leave out bonds that are over about a tenth longer. So these volumes and the series leave out the new site that a vacancy's atom may take elsewhere, which its formation volume and enthalpy would include. The barrier is the saddle's energy over the lowest form's, which needn't lie beside it, and leaves out the defect's formation. The migration dipole is the saddle's less the mean over the lowest form's orientations, and a positive migration volume means that pressure raises the barrier. Under biaxial strain the crystal is a film on the named plane with a free face, and under uniaxial stress a bar along the named direction with free sides, both by linear elasticity. Slopes are for the printed orientation under each equivalent plane or direction. The series takes at each sign the one that lowers the energy most, as if the defect could turn, and does so for the form and the saddle separately, so it gives the easiest copy of this hop, which needn't be enough for long-range travel. The barrier's slopes hold only while a strain splits the lowest form's orientations by less than kT.", "notes": ["In the search its energy depended noticeably on the supercell's size.", "This charge needn't be the stable one at a given Fermi level.", "The series changes the barrier by more than the margin at which the search met another saddle on this path. No such rival was strained, so at the larger strains this needn't be the barrier to travel."], "host_crystal": {"space_group": "Fd-3m", "a_b_c_Å": {"r²SCAN": [3.56, 3.56, 3.56], "HSE06": [3.545, 3.545, 3.545], "PBEsol": [3.554, 3.554, 3.554]}, "volume_per_atom_Å3": {"r²SCAN": 5.64, "HSE06": 5.57, "PBEsol": 5.61}, "bulk_modulus_GPa": {"r²SCAN": 451, "HSE06": 471, "PBEsol": 451}, "elastic_constants_in_r²SCAN_GPa": {"C11": 1113, "C12": 120, "C44": 588}, "band_gap_eV": {"r²SCAN": 4.36, "HSE06": 5.33, "PBEsol": 4.03}, "gap_under_pressure_meV_per_GPa": {"r²SCAN": 5.1, "HSE06": 5.3, "PBEsol": 5.0}}, "lowest_form": {"charge": 0, "net_spin_μB": 0, "structure_in_r²SCAN": {"point_group_within_0.04_Å": "-3m", "in_words": "One Te lies between the sites, with 6 C at 2.06 Å. A site of C, which in the perfect crystal has 4 neighbours at a mean 1.54 Å, is empty, with 3 C at 1.70 Å from its middle. A second has the same distances.", "nearest_atoms_Å": ["Te 0.00 0.00 0.00", "C -0.60 -1.40 1.40", "C -1.40 -0.60 -1.40", "C 0.60 1.40 -1.40", "C 1.40 0.60 1.40", "C -1.40 1.40 0.60", "C 1.40 -1.40 -0.60"]}, "Bader_charges_and_volumes_in_r²SCAN": "Te +2.29 e and 10.0 Å³", "elastic_dipole_eV": {"r²SCAN": [29.8, 29.8, 29.8, 17.7, -17.7, 17.7], "HSE06": [29.9, 29.9, 29.9, 17.9, -17.9, 17.9], "PBEsol": [29.1, 29.1, 29.1, 16.8, -16.8, 16.8]}, "relaxation_volume_Å3": {"r²SCAN": 10.6, "HSE06": 10.2, "PBEsol": 10.4}}, "saddle": {"charge": 0, "net_spin_μB": 0, "structure_in_r²SCAN": {"point_group_within_0.04_Å": "1", "in_words": "One Te has 4 C at 1.84 to 2.09 Å, and lies 0.55 Å from a site of C, which in the perfect crystal has 4 neighbours at a mean 1.54 Å. One C lies between the sites, with 2 C at 1.52 to 1.58 Å and 1 Te at 1.84 Å. A site of C, which in the perfect crystal has 4 neighbours at a mean 1.54 Å, is empty, with 1 C at 1.52 Å and 2 C at 1.68 to 1.69 Å from its middle. A site of C, which in the perfect crystal has 4 neighbours at a mean 1.54 Å, is empty, with 1 Te at 1.14 Å and 2 C at 1.67 to 1.69 Å from its middle. The host's other largest moves are C by 0.35 Å.", "nearest_atoms_Å": ["Te -0.65 -0.84 0.47", "C 0.17 0.48 -0.53", "C 1.44 1.43 -0.57", "C -1.04 0.82 -1.38", "C 1.58 -0.40 1.46", "C 0.78 -1.20 -1.41", "C -0.32 1.60 1.43", "C -0.02 -2.25 1.58", "C -2.10 -0.10 1.51", "C -2.00 -2.08 -0.52"]}, "Bader_charges_and_volumes_in_r²SCAN": "Te +2.20 e and 10.3 Å³; C -0.35 e and 6.4 Å³", "elastic_dipole_eV": {"r²SCAN": [16.4, 42.9, 59.1, -13.3, -6.0, -34.4], "HSE06": [16.4, 42.7, 57.7, -13.6, -5.8, -34.4], "PBEsol": [16.5, 40.6, 56.5, -13.1, -6.0, -32.1]}, "relaxation_volume_Å3": {"r²SCAN": 14.0, "HSE06": 13.3, "PBEsol": 13.5}}, "hop": {"largest_moves_between_its_ends": "C by (0.5, 0.5, 1.5) Å", "barrier_eV": {"r²SCAN": 10.71, "HSE06": 10.95, "PBEsol": 10.1}, "migration_dipole_eV": {"r²SCAN": [-13.5, 13.0, 29.3, -13.3, -6.0, -34.4], "HSE06": [-13.5, 12.8, 27.8, -13.6, -5.8, -34.4], "PBEsol": [-12.7, 11.5, 27.4, -13.1, -6.0, -32.1]}, "migration_volume_Å3": {"r²SCAN": 3.4, "HSE06": 3.1, "PBEsol": 3.1}, "slopes_of_the_barrier": {"meV_per_%_of_biaxial_strain": {"(0 0 1)": {"r²SCAN": 67, "HSE06": 75, "PBEsol": 84}, "(0 1 0)": {"r²SCAN": -130, "HSE06": -112, "PBEsol": -117}, "(1 0 0)": {"r²SCAN": -452, "HSE06": -438, "PBEsol": -422}}, "meV_per_%_of_strain_under_uniaxial_stress": {"[1 1 0]": {"r²SCAN": 382, "HSE06": 384, "PBEsol": 366}, "[1 -1 0]": {"r²SCAN": -315, "HSE06": -311, "PBEsol": -284}, "[1 0 -1]": {"r²SCAN": -125, "HSE06": -114, "PBEsol": -119}, "[0 1 1]": {"r²SCAN": -88, "HSE06": -80, "PBEsol": -75}, "[1 0 1]": {"r²SCAN": -4, "HSE06": 3, "PBEsol": 3}, "[0 1 -1]": {"r²SCAN": -358, "HSE06": -354, "PBEsol": -341}}}, "classical_rates_with_an_assumed_prefactor_of_1e13_per_s": {"at_400_°C": {"log10_of_hops_per_s": {"r²SCAN": -67.2, "HSE06": -69.0, "PBEsol": -62.7}, "factor_at_1_GPa_of_pressure": {"r²SCAN": 0.69, "HSE06": 0.72, "PBEsol": 0.72}, "range_of_the_methods_in_decades": 6.4}, "at_1000_°C": {"log10_of_hops_per_s": {"r²SCAN": -29.4, "HSE06": -30.4, "PBEsol": -27.0}, "factor_at_1_GPa_of_pressure": {"r²SCAN": 0.82, "HSE06": 0.84, "PBEsol": 0.84}, "range_of_the_methods_in_decades": 3.4}}}, "agreement_of_the_methods": "Each of the defect's volumes and slopes has 3 methods. Of the 11 that aren't close to zero, they agree on every sign, and their range is a median 9% of the largest size.", "series_in_r²SCAN": {"hydrostatic_pressure": {"volume_change_%": [-1.5, 0.0, 1.5], "pressure_GPa": [6.97, 0.0, -6.56], "lowest_form": {"change_in_formation_energy_meV": [452, 0, -443], "mean_distance_from_Te_to_its_6_nearest_C_Å": [2.051, 2.061, 2.072], "mean_distance_from_an_empty_site_of_C_to_its_neighbours_less_any_that_has_left_its_site_Å": [1.691, 1.7, 1.71]}, "saddle": {"change_in_formation_energy_meV": [595, 0, -588], "mean_distance_from_Te_to_its_3_nearest_C_Å": [1.887, 1.896, 1.904], "mean_distance_from_an_empty_site_of_C_to_its_neighbours_less_any_that_has_left_its_site_Å": [1.554, 1.566, 1.576]}, "barrier_eV": [10.852, 10.709, 10.563]}, "biaxial_strain_on_(0 0 1)_unless_another_is_named": {"strain_%": [-2.0, -1.0, 0.0, 1.0, 2.0], "stress_GPa": [-26.07, -12.54, 0.0, 11.62, 22.38], "volume_change_per_unit_strain": 1.78, "lowest_form": {"change_in_formation_energy_meV": [1071, 534, 0, -531, -1058], "mean_distance_from_Te_to_its_6_nearest_C_Å": [2.037, 2.049, 2.061, 2.074, 2.087], "mean_distance_from_an_empty_site_of_C_to_its_neighbours_less_any_that_has_left_its_site_Å": [1.679, 1.69, 1.7, 1.712, 1.723]}, "saddle": {"plane": ["(0 0 1)", "(0 0 1)", null, "(1 0 0)", "(1 0 0)"], "change_in_formation_energy_meV": [909, 459, 0, -996, -2008], "mean_distance_from_Te_to_its_3_nearest_C_Å": [1.879, 1.887, 1.896, 1.908, 1.92], "mean_distance_from_an_empty_site_of_C_to_its_neighbours_less_any_that_has_left_its_site_Å": [1.542, 1.554, 1.566, 1.579, 1.595]}, "barrier_eV": [10.547, 10.634, 10.709, 10.244, 9.759]}, "uniaxial_stress_along_[1 1 0]_unless_another_is_named": {"strain_%": [-1.0, 0.0, 1.0], "stress_GPa": [-12.3, 0.0, 11.54], "volume_change_per_unit_strain": 0.88, "lowest_form": {"direction": ["[1 -1 0]", null, "[1 1 0]"], "change_in_formation_energy_meV": [81, 0, -440], "mean_distance_from_Te_to_its_6_nearest_C_Å": [2.055, 2.061, 2.068], "mean_distance_from_an_empty_site_of_C_to_its_neighbours_less_any_that_has_left_its_site_Å": [1.698, 1.7, 1.709]}, "saddle": {"direction": ["[1 1 0]", null, "[0 1 -1]"], "change_in_formation_energy_meV": [-128, 0, -629], "mean_distance_from_Te_to_its_3_nearest_C_Å": [1.893, 1.896, 1.905], "mean_distance_from_an_empty_site_of_C_to_its_neighbours_less_any_that_has_left_its_site_Å": [1.565, 1.566, 1.575]}, "barrier_eV": [10.499, 10.709, 10.519]}}, "run_times": ["r²SCAN relaxation and search for lower states of the perfect supercell, in the DFT code (256 atoms): 114 s on 8 vCPUs (AMD EPYC).", "r²SCAN relaxation and search for lower states, in the DFT code (255 atoms): 201 s on 8 vCPUs (Intel Xeon).", "r²SCAN relaxations and searches for lower states under strain of the perfect supercell, in the DFT code, 6 runs (256 atoms): 117 to 235 s each on 8 vCPUs (AMD EPYC).", "r²SCAN relaxations and searches for lower states under strain, in the DFT code (255 atoms): 896 s on 8 vCPUs (Intel Xeon).", "r²SCAN saddle search and search for lower states, in the DFT code (255 atoms): 642 s on 8 vCPUs (Intel Xeon).", "r²SCAN saddle searches and searches for lower states under strain, in the DFT code (255 atoms): 1,550 s on 8 vCPUs (Intel Xeon).", "HSE06 relaxation and search for lower states of the perfect supercell, in the DFT code (256 atoms): 571 s on 8 vCPUs (AMD EPYC).", "HSE06 relaxation and search for lower states, in the DFT code (255 atoms): 40 s on one H100.", "HSE06 saddle search and search for lower states, in the DFT code (255 atoms): 80 s on one H100.", "PBEsol relaxation and search for lower states of the perfect supercell, in the DFT code (256 atoms): 39 s on 8 vCPUs (AMD EPYC).", "PBEsol relaxation and search for lower states, in the DFT code (255 atoms): 90 s on 8 vCPUs (Intel Xeon).", "PBEsol saddle search and search for lower states, in the DFT code (255 atoms): 124 s on 8 vCPUs (Intel Xeon)."]}